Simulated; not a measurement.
{"formula": "Tl2USe2S2", "space_group": "Immm", "property": "electric field gradients and quadrupole couplings", "method": {"name": "r²SCAN+rVV10", "program": "dft", "known_error": "In our tests on 74 crystals, 83 quadrupole couplings of various elements lay typically 10% from the measured ones, and within 25% four times in five, though small ones can be far off."}, "notes": ["The gradients are for atoms at rest. Vzz is the tensor's principal value of largest size. A coupling is the size of eQVzz/h, for the isotope's tabulated quadrupole moment Q (Stone, IAEA, INDC(NDS)-0833, 2021).", "Spin–orbit coupling is left out, which can move the gradients at and beside Tl and U. In our tests it moved some heavy elements' by next to nothing, and Bi's in Bi₂Se₃ by over half.", "We haven't compared a gradient at Tl with measurement, so the known error doesn't cover it.", "The remaining notes are on the crystal's structure and ground state.", "The ground state's two gaps alone don't show whether spin–orbit coupling has inverted the bands.", "With spin–orbit coupling a gap in r²SCAN+rVV10 is usually too narrow, unless the bands are inverted, so it needn't be nearer the real one than the gap without."], "caution": "The crystal's structure or ground state is in some doubt; see the notes after the results.", "values": {"sites": {"Tl": {"Vzz_1e21_V_per_m2": -8.17, "asymmetry": 0.28}, "U": {"Vzz_1e21_V_per_m2": null}, "Se": {"Vzz_1e21_V_per_m2": -3.23, "asymmetry": 0.37}, "S": {"Vzz_1e21_V_per_m2": -1.38, "asymmetry": 0.46, "Vzz_axis": "along c", "isotope": "33S", "quadrupole_coupling_size_MHz": 2.31, "highest_NQR_line_MHz": 1.19}}}, "structure": {"cell": {"a": 4.064, "b": 6.683, "c": 14.257}, "sites": [["Tl", "4i", 0, 0, 0.3442], ["U", "2b", 0, 0.5, 0.5], ["Se", "4j", 0.5, 0, 0.1842], ["S", "4g", 0, 0.2419, 0]], "relaxed_in": "r²SCAN+rVV10", "starting_structure": "a calculated one from the Alexandria database"}, "ground_state": {"method": "r²SCAN+rVV10", "program": "dft", "energy_above_hull_meV_per_atom": 129, "magnetic_order": "none"}, "notes_on_the_results": {"notes": ["In 10²¹ V/m², Vzz comes out as +35.1 (asymmetry 0.79) at U. That isn't given as a value, since the f shell may be partly filled, and this calculation can't be relied on for which of its orbitals are filled.", "By Löwdin's projections, S's p orbital along the axis of Vzz holds 1.51 electrons, and the two across it 1.42 each on average. These counts move charge from anions to cations, so they compare only between sites with like neighbours, and to about 0.03 electron. In our tests an imbalance of under 0.2 electron followed the gradient poorly.", "The remaining notes are on the crystal's structure and ground state.", "In r²SCAN+rVV10, a gap as narrow as this crystal's is often half the real one, or less."]}, "run_times": {"this_property": ["r²SCAN+rVV10 single point with electric field gradients (7 atoms, 192 k-points): 31 s on 4 vCPUs (Intel Xeon).", "r²SCAN+rVV10 single point (7 atoms, 192 k-points): 42 s on 4 vCPUs (Intel Xeon).", "Together these used 4.9 vCPU-minutes."]}}